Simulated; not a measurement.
{"formula": "TlPbI3", "space_group": "Cmcm", "property": "the band gap as a Kohn–Sham gap plus an explicit derivative discontinuity", "method": {"name": "the GLLB-SC potential, starting from the crystal as relaxed in r²SCAN+rVV10", "program": "GPAW 26.7.0", "run_in": "GLLB-SC", "in_general": "Kuisma and colleagues' potential (2010) models exact exchange, and jumps when an electron is added. It runs self-consistently on the ground state's structure, in any antiferromagnetic order, without spin–orbit coupling. Against measured gaps (Tran and Blaha's list, 2017), at measured cells, ours err by 0.35 eV without bias for 29 common s–p semiconductors. They average 0.8 eV too high for 19 wide-gap insulators, and 0.9 too low for four copper(I) compounds. GPAW gives the levels and the discontinuity, and our own scripts find the band edges. Any check in JDFTx uses pseudopotentials from an atomic solver of our own, since it can't read GPAW's files."}, "structure": {"cell": {"a": 4.617, "b": 14.915, "c": 11.796}, "sites": [["Tl", "4c", 0, 0.2473, 0.25], ["Pb", "4a", 0, 0, 0], ["I", "4c", 0, 0.919, 0.25], ["I", "8f", 0, 0.356, 0.5583]], "relaxed_in": "r²SCAN+rVV10", "starting_structure": "a measured one from the Crystallography Open Database"}, "values": {"band_gap_in_GLLB-SC_in_eV": 3.52, "excess_of_the_least_direct_gap_over_the_band_gap_in_GLLB-SC_in_eV": 0.04}, "notes_on_the_results": {"notes": ["Band gap in GLLB-SC, by GPAW, on the structure that r²SCAN+rVV10 gave: 3.52 eV, indirect, from a point near k = (0.22, 0, 0) to the zone-boundary point k = (0, 1, 0). The least direct gap is 3.56 eV, at the zone-boundary point k = (0, 1, 0). Here k is in the reciprocal axes of the conventional cell.", "The Kohn–Sham levels lie 2.45 eV apart, and the derivative discontinuity raises the empty ones by 1.07 eV.", "Band gap in r²SCAN+rVV10 itself, by our DFT code in the ground state: 2.44 eV, direct, at the zone-boundary point k = (0, 1, 0)."]}, "run_times": {"this_calculation": ["GPAW, GLLB-SC ground state and band-edge search (10 atoms, 24 k-points): 3.9 min on 16 vCPUs (Intel Xeon)."]}}